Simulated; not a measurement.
{"formula": "La2Ni6AlSi", "space_group": "C2/m", "property": "electric field gradients and quadrupole couplings", "method": {"name": "r²SCAN", "program": "our DFT code", "known_error": "In our tests on 74 crystals, 83 quadrupole couplings of various elements lay typically 10% from the measured ones, and within 25% four times in five, though small ones can be far off."}, "notes": ["The gradients are for atoms at rest. Vzz is the tensor's principal value of largest size. A coupling is the size of eQVzz/h, for the isotope's tabulated quadrupole moment Q (Stone, IAEA, INDC(NDS)-0833, 2021). A site's number counts its element's sites in the structure's order."], "caution": "Some of these results are doubtful; see the notes after them.", "values": {"sites": {"La": {"Vzz_1e21_V_per_m2": -4.62, "asymmetry": 0.61, "isotope": "139La", "quadrupole_coupling_size_MHz": 23.0, "highest_NQR_line_MHz": 4.74}, "Ni1": {"Vzz_1e21_V_per_m2": -2.43, "asymmetry": 0.56, "isotope": "61Ni", "quadrupole_coupling_size_MHz": 9.51, "highest_NQR_line_MHz": 5.0}, "Ni2": {"Vzz_1e21_V_per_m2": -3.4, "asymmetry": 0.55, "isotope": "61Ni", "quadrupole_coupling_size_MHz": 13.3, "highest_NQR_line_MHz": 6.98}, "Al": {"Vzz_1e21_V_per_m2": -3.49, "asymmetry": 0.33, "Vzz_axis": "at 34° to its shortest bond (to Ni)", "isotope": "27Al", "quadrupole_coupling_size_MHz": 12.4, "highest_NQR_line_MHz": 3.64}, "Si": {"Vzz_1e21_V_per_m2": -3.02, "asymmetry": 0.64}}}, "structure": {"cell": {"a": 11.235, "b": 5.008, "c": 7.85, "beta": 131.15}, "sites": [["La", "4i", 0.245, 0, 0.7966], ["Ni", "4i", 0.2502, 0, 0.4031], ["Ni", "8j", 0.0274, 0.251, 0.2837], ["Al", "2a", 0, 0, 0], ["Si", "2d", 0, 0.5, 0.5]], "relaxed_in": "r²SCAN", "starting_structure": "a calculated one from the Alexandria database"}, "ground_state": {"method": "r²SCAN", "program": "our DFT code", "energy_above_hull_meV_per_atom": 85, "magnetic_order": "none"}, "notes_on_the_results": {"notes": ["By Löwdin's projections, Al's p orbital along the axis of Vzz holds 0.98 electrons, and the two across it 0.81 each on average. These counts move charge from anions to cations, so they compare only between sites with like neighbours, and to about 0.03 electron. In our tests an imbalance of under 0.2 electron followed the gradient poorly.", "The gradient at Ni1 and Ni2 is less sure than the known error says. In our repeats of gradients over 0.3 × 10²¹ V/m² that passed our other checks, our DFT code's and VASP's sizes differed by over a quarter at 17 of 48 sites of Ni and 12 of 44 of Ir, against 4% of all others.", "At La, Ni1, Ni2 and Si, a coarser mesh of k-points may change the gradient by up to a quarter, or by 0.04 × 10²¹ V/m² where it is small."]}, "run_times": {"this_property": ["Our DFT code, r²SCAN single point with electric field gradients, 2 runs (10 atoms): 22 s (1,215 k-points) and 37 s (2,592 k-points) on 16 vCPUs (AMD EPYC).", "Our DFT code, r²SCAN single point (10 atoms, 560 k-points): 23 s on 16 vCPUs (AMD EPYC).", "Together these used 22 vCPU-minutes."]}}